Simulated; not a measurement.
{"formula": "BaPd5Bi2", "space_group": "Immm", "property": "orbital make-up of the electronic states", "method": {"name": "r²SCAN, with Löwdin's projections of the states", "program": "our DFT code", "known_error": "In our tests on 61 crystals, our DFT code and VASP agreed within 0.05 eV on a centre and 1 point on a share nine times in ten, but another choice of orbitals often changes a share by 10 to 60% of itself, and typically moves a centre by 0.1 eV, or by 0.3 for an early metal's d and 0.7 for a metal's p."}, "notes": ["Our DFT code projects the states on free atoms' orbitals, made orthogonal by Löwdin's method, and our own script averages over energy, so counts and shares are approximate.", "A shell's centre is the mean energy of the middle 80% of its filled states, over all its element's atoms, and its marks are the means around their 10% and 90% points. Its count includes its share of the bonds, so a formally empty shell has one too.", "Energies are from the Fermi level, and states are counted down to −12 eV, or −17 for Ba 5p, Bi 6s and Bi 6p. A shell may have gaps between its marks, so its centre is a mean and needn't be a level. Weight in a distant band can pull a mark far out, and the centre too.", "Densities of states are of both spins, and are converged to about 5%, except beside narrow peaks and in dips. Those at the Fermi level are averaged over about 0.1 eV, so beside a steep edge they take in its tail.", "The rest of the states lies in shells that aren't named, such as most elements' outer s, or in no orbital, as between the atoms. Most metals' empty p shells aren't projected on, so their neighbours' counts and shares take in part of that weight.", "The empty d shell of Ba is projected on for the shares, and not for the counts.", "The d shell of Ba is wide enough to take in part of the neighbours' states, so its weight at the Fermi level can be too high.", "These states are calculated without spin–orbit coupling, which would split Ba 5p and Bi 6p."], "values": {"filled_shells": {"Ba 5p": {"electrons_per_atom": 6.0, "centre_eV": -13.54, "lower_mark_eV": -13.8, "upper_mark_eV": -12.9}, "Pd 4d": {"electrons_per_atom": 9.4, "centre_eV": -2.62, "lower_mark_eV": -4.2, "upper_mark_eV": -1.2}, "Bi 6s": {"electrons_per_atom": 1.7, "centre_eV": -11.36, "lower_mark_eV": -12.0, "upper_mark_eV": -5.8}, "Bi 6p": {"electrons_per_atom": 3.4, "centre_eV": -3.37, "lower_mark_eV": -5.1, "upper_mark_eV": -0.4}}, "states_at_the_fermi_level_per_eV_per_atom": 0.48, "mean_states_per_eV_per_atom_in_ranges_from_the_fermi_level": {"−1.5 to 0 eV": 0.84, "−0.3 to 0 eV": 0.65, "0 to 0.3 eV": 0.47, "0 to 1.5 eV": 0.42}, "shares_at_the_fermi_level_percent": {"Pd 4d": 42, "Bi 6p": 31, "Ba 5d": 11, "Bi 6s": 3, "the rest": 13}, "states_at_the_fermi_level_per_eV_per_atom_of_its_element": {"Ba 5d": 0.44, "Pd 4d": 0.32, "Bi 6s": 0.055, "Bi 6p": 0.6}}, "structure": {"cell": {"a": 4.312, "b": 7.216, "c": 11.316}, "sites": [["Ba", "2a", 0, 0, 0], ["Pd", "2d", 0.5, 0, 0.5], ["Pd", "8l", 0, 0.1882, 0.3752], ["Bi", "4j", 0.5, 0, 0.2615]], "relaxed_in": "r²SCAN", "starting_structure": "a calculated one from the Alexandria database"}, "ground_state": {"method": "r²SCAN", "program": "our DFT code", "energy_above_hull_meV_per_atom": 66, "magnetic_order": "none"}, "notes_on_the_results": {"notes": ["Within 1.5 eV of the Fermi level the density of states, per eV and atom and averaged over about 0.1 eV, is highest (1.83) at the lower end of that range. Within 1.5 eV of the Fermi level it is lowest (0.35) at +1.30 eV."]}, "run_times": {"this_property": ["Our DFT code, r²SCAN single point with density of states, 2 runs (8 atoms, 10×10×10 k-mesh, 18×18×18 k-mesh for the density of states): 61 to 62 s each on 16 vCPUs (AMD EPYC).", "Of these, the runs added for the analysis of the shells (methods run: r²SCAN) used 16 vCPU-minutes.", "Of these, the runs added for the analysis of the Fermi level (methods run: r²SCAN) used 17 vCPU-minutes.", "A calculation may also rest on runs that weren't added for it."]}}